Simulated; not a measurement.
{"formula": "K4CaU3S12", "space_group": "Im-3m", "property": "band gap", "method": {"name": "HSE06, without phonons or spin–orbit coupling, but for the values that name the coupling", "program": "dft", "known_error": "In our three tests on gaps that end in an empty f level, HSE06 without spin–orbit coupling lay 0 to 1.1 eV above the measured optical gap."}, "notes": ["Whether the gap is direct is left open, since the calculated cell is nearly 4 copies of a smaller one, whose bands it folds together.", "The change that spin–orbit coupling makes to the gap is from HSE06 made self-consistent with it.", "The remaining notes are on the crystal's structure and ground state.", "The ground state's two gaps alone don't show whether spin–orbit coupling has inverted the bands."], "values": {"band_gap_eV": 1.26, "gap_type": null, "least_direct_gap_eV": null, "band_gap_with_spin_orbit_eV": 0.82}, "structure": {"cell": {"a": 10.315}, "sites": [["K", "8c", 0.25, 0.25, 0.25], ["Ca", "2a", 0, 0, 0], ["U", "6b", 0, 0.5, 0.5], ["S", "12d", 0.25, 0, 0.5], ["S", "12e", 0.2639, 0, 0]], "relaxed_in": "r²SCAN+rVV10", "starting_structure": "a calculated one from the Alexandria database"}, "ground_state": {"method": "r²SCAN+rVV10", "program": "dft", "energy_above_hull_meV_per_atom": 94, "band_gap_eV": 0.61, "band_gap_with_spin_orbit_eV": 0.3, "magnetic_order": "none"}, "run_times": {"this_property": ["HSE06 single point with band energies, 2 runs (20 atoms): 70 s (2×2×2 k-mesh, bands at 1 k-point) and 2.4 min (3×3×3 k-mesh, bands at 3 k-points) on 16 vCPUs (Intel Xeon).", "HSE06+SOC single point with band energies, 2 runs (20 atoms, 3×3×3 k-mesh): 10 min (bands at 1 k-point) and 12 min (bands at 2 k-points) on 16 vCPUs (Intel Xeon).", "Together these used 7.1 vCPU-hours."]}}